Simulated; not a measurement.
{"material": "amorphous SiO₂/largely crystalline HfO₂ with an oxide layer of 75% Sn and 25% Ge", "family": "dipole layers between amorphous silica and largely crystalline hafnia", "design": {"dopant": "Sn", "codopant": "Ge", "share": 25}, "added_cations_1e14_per_cm2": {"Ge": 1.81, "Sn": 5.44}, "method": "Learned potentials made this structure. NEP89 quenched the two films, and PET-MAD relaxed them, and then, with every mass set to 25 u, melted the middle of the stack at 5000 K, held it at 3200 K for 4.5 ps, cooled it to 1400 K in 9 ps and then to 100 K, and relaxed it. r²SCAN at 500 eV (PAW, Γ point, dipole correction) then relaxed it for up to 12 steps, towards 0.12 eV/Å. Atoms tagged 0 stayed where the potentials put them, and those tagged 2 moved as one body. The undoped stacks' and crystalline oxides' values were calculated beforehand in the DFT code, with the same PAW files. A threshold shift is the vacuum step of a blank, which is the same stack with a layer of HfO₂, less this stack's.", "check_against_measurements": "This method missed its check: for six elements, differences between mean shifts were 0.32 V off, where 0.25 was allowed and predicting no change gives 0.44. That supports a large change's direction, and not its size. The other quantities are unchecked. No measured shift was compared for Ge. No measured shift was compared for Sn.", "limits": "There is no silicon channel, gate metal or fixed charge, and the layer was put at the interface by hand. The potentials have no explicit long-range electrostatics. PET-MAD's energies favour large dipoles more than r²SCAN's do, so it probably exaggerates differences between layers. The slab's free faces can set its gap. The melt's height is fixed by an assumed volume for each oxide, which the added thickness mostly repeats.", "note": "This is one small glass. Its step scatters from glass to glass by 0.6 to 1.2 V, depending on the layer, so only the mean of many is a prediction. A state's shares are as the DFT code divides it among the atoms, and another division would give other shares.", "zero_of_the_shifts": "The blank only adds HfO₂ to HfO₂, which should shift nothing, yet its vacuum step lies 0.26 ± 0.05 V from that of the stack with no layer, for an unknown cause. So the zero of these shifts is unsure by about that much, and those from the blank were mostly more negative than the measured ones.", "threshold_shift_of_all_cells_V": {"mean": 0.03, "standard_error": 0.074, "cells": 123, "mean_from_the_stack_with_no_layer": 0.295}, "r2SCAN": {"vacuum_step_hafnia_less_silica_eV": -1.736, "slab_gap_eV": 3.411, "highest_filled_state_shares": {"O": 0.94, "Si": 0.0, "Hf": 0.03, "Sn": 0.02, "Ge": 0.01}, "lowest_empty_state_shares": {"O": 0.6, "Si": 0.03, "Hf": 0.06, "Sn": 0.29, "Ge": 0.01}, "threshold_shift_V": 0.091, "largest_force_left_eV_per_angstrom": 0.086, "dopants": {"Ge": {"effective_coordination_number": 4.4, "oxygen_bond_angstrom": 1.783, "share_of_its_oxygens_on_Si": 0.11, "share_of_its_oxygens_on_Hf": 0.78}, "Sn": {"effective_coordination_number": 4.97, "oxygen_bond_angstrom": 2.013, "share_of_its_oxygens_on_Si": 0.27, "share_of_its_oxygens_on_Hf": 0.65}}, "Si_O_Si_bridges": 44, "oxygens_on_one_Si": 8, "O_O_bonds": 0}, "structure_from_the_learned_potentials": {"cell_angstrom": [10.5, 10.5, 29.0], "elements": "O O O O O O Si Si Si O O O Si O Si Si Si Si O O O O O Si O O O Si O O Si O O O Si O O O Si O O Si O O O O O Si Si O Si O O O O O Si O O Si O Si O Si Si Si O O Si O O O O Hf Hf O Hf Hf O O Hf O O O Hf O O O O O O O Hf O Hf O O O O O Hf Hf O O O Hf Hf Hf O Hf O Hf O O O Hf O Hf O O O O O Hf O O O O O Hf O O Hf O Hf O O O Hf O O Hf Hf O Sn Ge Sn O O Sn O Ge O O O O O O Sn O O O O O O Sn Sn O", "tags": "110011000000110100011000011101011011011011000001000010111000010101010111122221121222212121222121212221222112111121121212212111122212111111112212111111111111111111111111", "positions_angstrom": [[0.636, 5.488, 11.968], [2.969, 5.523, 10.451], [2.245, 6.961, 5.824], [9.739, 0.756, 5.038], [10.397, 1.219, 10.528], [5.998, 10.21, 10.433], [4.377, 3.445, 6.606], [8.325, 4.834, 6.386], [2.793, 5.748, 6.753], [3.972, 4.904, 5.974], [1.731, 2.239, 8.676], [9.006, 8.667, 5.366], [3.612, 8.337, 11.86], [4.862, 8.153, 12.84], [6.05, 4.673, 8.614], [7.283, 0.165, 11.269], [5.438, 9.182, 6.442], [8.047, 7.608, 6.163], [8.058, 1.578, 6.809], [2.223, 1.922, 11.204], [3.968, 7.925, 10.307], [2.16, 9.079, 7.575], [0.265, 2.458, 6.614], [9.608, 6.411, 8.397], [4.755, 3.789, 8.166], [6.987, 3.847, 9.668], [2.474, 7.272, 12.349], [10.071, 10.154, 10.772], [3.973, 8.956, 5.767], [0.382, 3.723, 10.181], [6.451, 1.424, 6.686], [7.432, 1.79, 11.357], [0.24, 6.942, 17.752], [10.213, 9.863, 7.245], [10.03, 4.838, 10.968], [2.991, 4.638, 12.884], [1.187, 9.284, 5.167], [5.478, 5.973, 9.386], [3.429, 0.825, 11.223], [9.506, 5.06, 7.499], [9.493, 5.995, 9.95], [2.257, 5.72, 11.923], [5.422, 9.258, 8.085], [1.712, 4.614, 7.224], [3.032, 2.526, 6.492], [6.487, 8.022, 6.036], [5.645, 2.652, 5.974], [3.937, 6.493, 9.555], [9.346, 2.083, 5.948], [3.34, 6.514, 8.065], [2.411, 8.58, 6.039], [6.914, 4.845, 7.233], [7.177, 9.935, 12.702], [8.411, 7.38, 7.772], [0.536, 9.366, 9.742], [7.744, 2.993, 14.846], [1.052, 2.267, 10.137], [0.404, 7.352, 8.168], [8.251, 6.157, 5.449], [1.647, 2.975, 7.247], [6.047, 0.08, 5.883], [9.802, 9.642, 13.842], [5.942, 1.275, 8.219], [7.325, 3.412, 11.204], [10.173, 9.781, 5.624], [5.259, 0.061, 9.058], [8.738, 3.546, 5.464], [3.838, 0.584, 9.654], [0.667, 8.96, 8.189], [6.17, 4.008, 12.169], [10.214, 9.538, 12.269], [4.478, 1.569, 12.233], [9.238, 6.981, 19.853], [2.134, 4.551, 22.43], [9.131, 4.545, 22.436], [0.382, 0.409, 22.138], [0.387, 7.134, 23.531], [9.141, 5.667, 18.094], [7.265, 9.633, 18.324], [7.385, 5.66, 22.151], [8.996, 0.447, 18.53], [7.385, 0.411, 22.145], [5.636, 5.991, 23.962], [0.366, 3.131, 21.947], [3.883, 1.881, 23.531], [2.095, 9.718, 20.269], [2.132, 0.741, 23.948], [5.002, 3.501, 14.845], [5.63, 3.179, 23.916], [2.112, 3.763, 20.237], [2.142, 8.434, 23.894], [3.901, 8.383, 21.943], [0.378, 1.883, 23.53], [3.932, 6.562, 18.262], [3.892, 7.136, 23.53], [2.642, 7.701, 15.857], [9.138, 8.432, 23.908], [4.372, 9.082, 18.041], [2.138, 5.994, 23.954], [2.125, 3.181, 23.897], [5.637, 9.796, 22.426], [0.578, 8.036, 19.753], [9.134, 0.736, 23.956], [3.886, 0.411, 22.136], [5.642, 8.433, 23.906], [7.373, 2.977, 19.819], [7.54, 8.142, 19.766], [5.636, 4.545, 22.439], [6.997, 6.264, 13.808], [5.581, 0.388, 18.602], [7.308, 0.183, 15.79], [3.956, 2.943, 19.905], [5.628, 0.736, 23.954], [7.35, 4.469, 18.385], [9.146, 4.36, 20.256], [7.381, 1.882, 23.538], [5.692, 1.805, 20.101], [9.133, 9.795, 22.429], [3.054, 9.871, 11.848], [9.14, 5.989, 23.96], [3.891, 3.132, 21.95], [8.61, 8.579, 14.425], [3.889, 5.658, 22.146], [0.798, 2.469, 16.841], [9.211, 9.586, 20.116], [5.526, 4.316, 20.276], [5.859, 6.952, 19.813], [9.124, 3.179, 23.914], [7.379, 3.129, 21.953], [2.135, 9.8, 22.423], [2.193, 7.097, 20.148], [0.383, 5.657, 22.145], [4.015, 8.009, 19.817], [3.538, 1.092, 19.222], [0.187, 3.103, 19.916], [0.113, 3.945, 18.039], [1.442, 9.176, 18.108], [5.595, 9.494, 20.306], [4.388, 7.617, 16.596], [9.599, 9.399, 17.11], [0.381, 8.382, 21.945], [7.389, 7.136, 23.538], [7.062, 4.897, 15.193], [7.391, 8.38, 21.948], [7.794, 8.824, 16.433], [8.344, 1.438, 15.256], [5.555, 5.374, 18.456], [7.351, 1.585, 18.314], [6.027, 8.363, 15.519], [3.92, 2.617, 16.319], [8.676, 5.382, 16.172], [2.105, 0.227, 18.67], [0.606, 9.18, 14.672], [9.439, 0.718, 14.067], [9.07, 1.825, 20.073], [2.162, 3.274, 15.673], [5.01, 1.136, 16.859], [0.618, 1.327, 18.799], [4.49, 3.402, 12.938], [8.737, 4.129, 11.642], [7.732, 7.248, 17.802], [8.51, 10.034, 10.408], [2.251, 1.068, 17.008], [4.298, 3.71, 18.019], [5.635, 5.791, 16.438], [6.674, 8.21, 13.568], [0.829, 8.322, 16.406], [9.526, 1.631, 16.619]]}, "structure_after_r2SCAN": {"cell_angstrom": [10.5, 10.5, 29.0], "elements": "O O O O O O Si Si Si O O O Si O Si Si Si Si O O O O O Si O O O Si O O Si O O O Si O O O Si O O Si O O O O O Si Si O Si O O O O O Si O O Si O Si O Si Si Si O O Si O O O O Hf Hf O Hf Hf O O Hf O O O Hf O O O O O O O Hf O Hf O O O O O Hf Hf O O O Hf Hf Hf O Hf O Hf O O O Hf O Hf O O O O O Hf O O O O O Hf O O Hf O Hf O O O Hf O O Hf Hf O Sn Ge Sn O O Sn O Ge O O O O O O Sn O O O O O O Sn Sn O", "tags": "110011000000110100011000011101011011011011000001000010111000010101010111122221121222212121222121212221222112111121121212212111122212111111112212111111111111111111111111", "positions_angstrom": [[0.701, 5.616, 11.997], [2.991, 5.599, 10.458], [2.245, 6.961, 5.824], [9.739, 0.756, 5.038], [10.375, 1.328, 10.441], [6.056, 10.252, 10.43], [4.377, 3.445, 6.606], [8.325, 4.834, 6.386], [2.793, 5.748, 6.753], [3.972, 4.904, 5.974], [1.731, 2.239, 8.676], [9.006, 8.667, 5.366], [3.777, 8.38, 11.885], [5.082, 8.186, 12.801], [6.05, 4.673, 8.614], [7.344, 0.283, 11.215], [5.438, 9.182, 6.442], [8.047, 7.608, 6.163], [8.058, 1.578, 6.809], [2.223, 1.88, 11.228], [4.038, 7.97, 10.308], [2.16, 9.079, 7.575], [0.265, 2.458, 6.614], [9.608, 6.411, 8.397], [4.755, 3.789, 8.166], [7.061, 3.893, 9.619], [2.653, 7.315, 12.419], [10.115, 10.262, 10.709], [3.973, 8.956, 5.767], [0.537, 3.816, 10.237], [6.451, 1.424, 6.686], [7.486, 1.895, 11.293], [0.609, 7.462, 17.68], [10.213, 9.863, 7.245], [10.131, 4.914, 10.988], [3.044, 4.645, 12.846], [1.187, 9.284, 5.167], [5.488, 5.979, 9.378], [3.501, 0.875, 11.255], [9.506, 5.06, 7.499], [9.541, 6.027, 9.955], [2.333, 5.793, 11.946], [5.422, 9.258, 8.085], [1.712, 4.614, 7.224], [3.032, 2.526, 6.492], [6.487, 8.022, 6.036], [5.645, 2.652, 5.974], [3.963, 6.538, 9.546], [9.346, 2.083, 5.948], [3.34, 6.514, 8.065], [2.411, 8.58, 6.039], [6.914, 4.845, 7.233], [7.287, 10.168, 12.698], [8.411, 7.38, 7.772], [0.573, 9.424, 9.721], [8.088, 3.415, 14.743], [1.101, 2.32, 10.148], [0.404, 7.352, 8.168], [8.251, 6.157, 5.449], [1.647, 2.975, 7.247], [6.047, 0.08, 5.883], [10.039, 9.979, 13.776], [5.942, 1.275, 8.219], [7.418, 3.511, 11.156], [10.173, 9.781, 5.624], [5.276, 0.061, 9.064], [8.738, 3.546, 5.464], [3.872, 0.599, 9.68], [0.667, 8.96, 8.189], [6.267, 4.171, 12.083], [10.348, 9.721, 12.212], [4.547, 1.715, 12.199], [9.614, 7.533, 19.786], [2.526, 5.125, 22.35], [9.523, 5.119, 22.356], [0.774, 0.983, 22.058], [0.779, 7.708, 23.451], [9.521, 6.185, 18.017], [7.641, 10.147, 18.258], [7.777, 6.234, 22.071], [9.375, 0.975, 18.422], [7.777, 0.985, 22.065], [6.028, 6.564, 23.882], [0.758, 3.705, 21.867], [4.275, 2.455, 23.451], [2.432, 10.299, 20.187], [2.524, 1.315, 23.868], [5.279, 3.816, 14.755], [6.023, 3.753, 23.835], [2.502, 4.305, 20.15], [2.534, 9.008, 23.814], [4.293, 8.957, 21.862], [0.77, 2.456, 23.45], [4.307, 7.058, 18.217], [4.284, 7.71, 23.45], [2.974, 8.234, 15.798], [9.53, 9.006, 23.828], [4.737, 9.583, 17.97], [2.53, 6.568, 23.874], [2.518, 3.755, 23.817], [6.029, 10.37, 22.346], [0.949, 8.604, 19.68], [9.526, 1.31, 23.876], [4.278, 0.985, 22.056], [6.034, 9.006, 23.826], [7.768, 3.502, 19.748], [7.928, 8.677, 19.702], [6.029, 5.119, 22.359], [7.367, 6.559, 13.7], [5.974, 0.917, 18.533], [7.649, 0.658, 15.773], [4.341, 3.473, 19.84], [6.02, 1.31, 23.874], [7.731, 4.983, 18.316], [9.536, 4.91, 20.183], [7.773, 2.456, 23.458], [6.086, 2.344, 20.026], [9.525, 10.369, 22.349], [3.235, 9.918, 11.926], [9.532, 6.563, 23.88], [4.283, 3.706, 21.87], [8.872, 8.941, 14.411], [4.281, 6.232, 22.066], [1.137, 3.027, 16.755], [9.601, 10.14, 20.03], [5.908, 4.859, 20.2], [6.254, 7.484, 19.734], [9.516, 3.753, 23.834], [7.771, 3.703, 21.873], [2.527, 10.374, 22.342], [2.571, 7.678, 20.066], [0.775, 6.231, 22.065], [4.414, 8.536, 19.75], [3.92, 1.626, 19.153], [0.573, 3.654, 19.837], [0.444, 4.485, 17.961], [1.794, 9.739, 18.011], [5.976, 10.03, 20.234], [4.705, 8.1, 16.545], [9.941, 9.905, 17.019], [0.773, 8.956, 21.865], [7.781, 7.71, 23.457], [7.421, 5.286, 15.159], [7.783, 8.954, 21.868], [8.123, 9.298, 16.357], [8.689, 1.859, 15.136], [5.939, 5.888, 18.378], [7.747, 2.114, 18.233], [6.331, 8.801, 15.455], [4.233, 3.082, 16.305], [9.021, 5.85, 16.107], [2.483, 0.777, 18.582], [0.889, 9.621, 14.582], [9.664, 1.065, 13.9], [9.47, 2.367, 19.976], [2.515, 3.852, 15.664], [5.389, 1.644, 16.813], [1.008, 1.894, 18.688], [4.64, 3.542, 12.913], [8.839, 4.174, 11.623], [8.095, 7.756, 17.728], [8.553, 10.092, 10.376], [2.638, 1.624, 16.915], [4.683, 4.213, 17.957], [5.986, 6.232, 16.354], [6.889, 8.45, 13.531], [1.162, 8.844, 16.337], [9.916, 2.118, 16.447]]}, "run_times": ["melt and quench of 2 cells with the learned potential PET-MAD, 64 runs (168 atoms): 3,478 to 8,667 s each on 4 vCPUs (AMD EPYC).", "r²SCAN relaxation, 128 runs (168 atoms): 98 to 833 s each on 16 vCPUs (AMD EPYC, Intel Xeon).", "HSE06 single point, 4 runs (168 atoms): 520 to 907 s each on 16 vCPUs (AMD EPYC, Intel Xeon)."]}